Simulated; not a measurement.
{"formula": "La2CoFeO6", "space_group": "R-3", "property": "surface energy and band edges", "of": {"face": "(1 0 -1 4)", "termination": "2 O, with La2CoFeO2 at 1.20 Å beneath it as cut"}, "method": {"name": "r²SCAN+U (U = 2.3 eV on Co and 2.5 eV on Fe) on a slab, with HSE06 for the band edges that are marked so", "program": "dft", "known_error": "Magnets with a gap are untested, and on ten faces of other crystals ionisation energies were on average 0.8 eV too low in r²SCAN and 0.4 eV off in HSE06, and up to 1.7 and 1.1 too low. No slab in those tests had a U."}, "notes": ["The slab was started in the crystal's magnetic order, and no other was tried at the face.", "The band edges are the crystal's own, and leave out the face's states in the gap.", "The moments are sizes, for each element's outermost atoms, however deep those lie. Each is within a sphere whose radius is about 0.4 of its atom's shortest bond, so a change in that bond at the face changes the value by that alone.", "The cut breaks 23.5 La–O (2.72 to 3.07 Å), 4.7 Co–O (1.93 Å) and 4.7 Fe–O (1.99 Å) bonds per nm², for the two new faces together.", "With a U, the d or f electrons at a face may have several states, and no other was sought.", "The slab is bare and stoichiometric. A learned potential (PET-OMat) chose its cut and starting positions, from which r²SCAN+U relaxed it, with its middle held. A reconstruction may have been missed.", "The remaining notes are on the crystal's structure and ground state.", "In our tests on oxides, the gap in r²SCAN with a U missed measured ones by 0.5 eV on average, and was about as often too wide as too narrow.", "r²SCAN+U can choose the wrong magnetic order, or give one to a crystal that really has none."], "caution": "Some of these results are doubtful; see the notes after them.", "structure": {"cell": {"a": 5.506, "c": 13.234}, "sites": [["La", "6c", 0, 0, 0.2491], ["Co", "3a", 0, 0, 0], ["Fe", "3b", 0, 0, 0.5], ["O", "18f", 0.0061, 0.4447, 0.7491]], "relaxed_in": "r²SCAN+U (U = 2.3 eV on Co and 2.5 eV on Fe)", "starting_structure": "a calculated one from the Open Quantum Materials Database", "slab": {"atoms": 60, "thickness_A": 16.3, "surface_cell": {"a": 5.51, "b": 7.74, "gamma": 90.0}}}, "values": {"surface_energy_J_per_m2": 1.29, "ionisation_energy_eV": 6.07, "electron_affinity_eV": 4.01, "ionisation_energy_hse06_eV": 6.68, "electron_affinity_hse06_eV": 3.65, "gap_at_face_eV": 1.91, "filled_surface_states_above_valence_top_eV": 0.15, "tensile_surface_stress_averaged_over_directions_N_per_m": 1.3, "outer_atoms_move_out_from_slab_middle_A": {"O": -0.22}, "moment_within_spheres_of_topmost_atoms_μB": {"Fe": 3.74}, "their_moment_within_spheres_in_the_crystal_μB": {"Fe": 3.91}}, "ground_state": {"method": "r²SCAN+U", "program": "dft", "energy_above_hull_meV_per_atom": 0, "magnetic_order": "ferromagnetic"}, "notes_on_the_results": {"notes": ["The band edges in HSE06 rest on its gap for the crystal, of 3.03 eV. If this gap lies between the filled and the empty d levels of Co, HSE06 may overstate it, since in pyrite it sets such levels over 1 eV farther apart than GW does (Zhang and Jiang, 2021, Front. Chem. 9, 747972)."]}, "run_times": {"this_property": ["The learned potential PET-OMat, first guess at the structure, which DFT may not use (10 atoms): 10 s on 4 vCPUs (Intel Xeon).", "The learned potential PET-OMat, screening and relaxations of candidate slabs, 3 runs (at most 96 atoms): from 1.7 min (1 face) to 3.5 min (13 faces) on 16 vCPUs (AMD EPYC), summing to 7.0 min.", "r²SCAN+U relaxation in a fixed cell, 8 runs (spin-polarised, cell with vacuum): from 64 s (40 atoms, 9 k-points, 7 steps) to 11 min (100 atoms, 15 k-points, 9 steps) on 16 vCPUs (AMD EPYC), summing to 28 min.", "r²SCAN+U single point, 18 runs (spin-polarised): from 18 s (40 atoms, 6 k-points, cell with vacuum) to 10 min (50 atoms, 100 k-points, cell with vacuum) on 16 vCPUs, summing to 48 min.", "r²SCAN+U single point, 3 runs (10 atoms, spin-polarised): from 39 s (96 k-points) to 42 s (108 k-points) on 4 vCPUs (Intel Xeon), summing to 2.0 min.", "r²SCAN+U single point with band energies, 4 runs (spin-polarised, cell with vacuum): from 2.3 min (60 atoms, 12 k-points, bands at 29 k-points) to 9.7 min (100 atoms, 12 k-points, bands at 22 k-points) on 16 vCPUs, summing to 24 min.", "r²SCAN+U single point with band energies (10 atoms, 4×4×4 k-mesh, bands at 1 k-point, spin-polarised): 34 s on 4 vCPUs (Intel Xeon).", "HSE06 single point with band energies (10 atoms, 4×4×4 k-mesh, bands at 3 k-points, spin-polarised): 39 s on 16 vCPUs (AMD EPYC).", "HSE06 single point, 4 runs (6 k-points, spin-polarised, cell with vacuum): from 4.0 min (40 atoms) to 10 min (60 atoms) on 16 vCPUs (AMD EPYC), summing to 27 min.", "Together these used 36 vCPU-hours.", "These runs were for 5 cuts of its faces together."]}}